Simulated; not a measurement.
{"formula": "Sr2EuSe3", "space_group": "P-3m1", "property": "orbital make-up of the electronic states", "method": {"name": "r²SCAN+rVV10, with Löwdin's projections of the states", "program": "our DFT code", "known_error": "In our tests on 61 crystals, our DFT code and VASP agreed within 0.05 eV on a centre and 1 point on a share nine times in ten, but another choice of orbitals often changes a share by 10 to 60% of itself, and typically moves a centre by 0.1 eV, or by 0.3 for an early metal's d and 0.7 for a metal's p."}, "notes": ["Our DFT code projects the states on free atoms' orbitals, made orthogonal by Löwdin's method, and our own script averages over energy, so counts and shares are approximate.", "A shell's centre is the mean energy of the middle 80% of its filled states, over all its element's atoms, and its marks are the means around their 10% and 90% points. Its count includes its share of the bonds, so a formally empty shell has one too.", "Energies are from the Fermi level, and states are counted down to −12 eV, or −17 for Eu 5d and Se 4p. A shell may have gaps between its marks, so its centre is a mean and needn't be a level. Weight in a distant band can pull a mark far out, and the centre too.", "Densities of states are of both spins, and are converged to about 5%, except beside narrow peaks and in dips. Those at the Fermi level are averaged over about 0.1 eV, so beside a steep edge they take in its tail.", "Most metals' empty p shells aren't projected on, so their neighbours' counts and shares take in part of that weight.", "The empty d shell of Sr is projected on for the shares, and not for the counts.", "The d shells of Sr and Eu are wide enough to take in part of the neighbours' states, so their weight in the filled states and at the Fermi level can be too high.", "These states are calculated without spin–orbit coupling, which would split Eu 4f and Se 4p.", "The remaining notes are on the crystal's structure and ground state.", "r²SCAN can make the volume of a compound of divalent Eu 5% too small."], "caution": "Some of these results are doubtful; see the notes after them.", "values": {"filled_shells": {"Eu 5d": {"electrons_per_atom": 1.4, "centre_eV": null, "lower_mark_eV": null, "upper_mark_eV": -2.8}, "Eu 4f": {"electrons_per_atom": 6.9, "centre_eV": -0.17, "lower_mark_eV": -0.2, "upper_mark_eV": -0.1}, "Se 4p": {"electrons_per_atom": 5.1, "centre_eV": -3.56, "lower_mark_eV": -4.5, "upper_mark_eV": -2.9}}, "states_at_the_fermi_level_per_eV_per_atom": 0.12, "mean_states_per_eV_per_atom_in_ranges_from_the_fermi_level": {"−1.5 to 0 eV": 0.78, "−0.3 to 0 eV": 3.88, "0 to 0.3 eV": 0.047, "0 to 1.5 eV": 0.19}, "shares_at_the_fermi_level_percent": {"Eu 4f": 96, "Se 4p": 2, "Sr 4d": 1, "Eu 5d": 1}, "states_at_the_fermi_level_per_eV_per_atom_of_its_element": {"Sr 4d": 0.004, "Eu 5d": 0.007, "Eu 4f": 0.66, "Se 4p": 0.004}}, "structure": {"cell": {"a": 4.378, "c": 10.739}, "sites": [["Sr", "2d", "1/3", "2/3", 0.3315], ["Eu", "1a", 0, 0, 0], ["Se", "1b", 0, 0, 0.5], ["Se", "2d", "1/3", "2/3", 0.8379]], "relaxed_in": "r²SCAN+rVV10", "starting_structure": "a calculated one from the Open Quantum Materials Database"}, "ground_state": {"method": "r²SCAN+rVV10", "program": "our DFT code", "energy_above_hull_meV_per_atom": 8, "magnetic_order": "ferromagnetic", "kind_of_order_is_decided_in_this_method": false}, "notes_on_the_results": {"notes": ["Part of Eu 5d lies far down, among the s bands, which pull its lower mark down to −13.6 eV, and can pull its centre too, which comes out at −5.09 eV, so neither is given as a value.", "Averaged over about 0.1 eV, the curve that gives the ranges' means has 0.976 at its own Fermi level, so the figures at the Fermi level depend much on how the states are smeared and sampled.", "Within 1.5 eV of the Fermi level the density of states, per eV and atom and averaged over about 0.1 eV, is highest (5.25) at −0.15 eV. It stays above half of that from −0.28 to −0.08 eV. Unaveraged, it is under 0.002, as in a gap or a very light band, from about −2.34 to −0.24 eV.", "The remaining notes are on the crystal's structure and ground state.", "The magnetic order is undecided, since the lowest states are too close to rank with confidence.", "r²SCAN puts europium's filled 4f states too high, which often closes a gap, and then makes its magnetic order unreliable. In that functional the crystal's electrons nearly fill whole bands, so the real one may well be a semiconductor.", "r²SCAN+rVV10 can choose the wrong magnetic order in a metal."]}, "run_times": {"this_property": ["Our DFT code, r²SCAN+rVV10 single point with density of states, 2 runs (6 atoms, 324 k-points, 1,734-point k-mesh for the density of states, spin-polarised): 37 to 57 s each on 16 vCPUs (Intel Xeon).", "Of these, the runs added for the analysis of the shells (methods run: r²SCAN+rVV10) used 15 vCPU-minutes.", "Of these, the runs added for the analysis of the Fermi level (methods run: r²SCAN+rVV10) used 9.9 vCPU-minutes.", "A calculation may also rest on runs that weren't added for it."]}}